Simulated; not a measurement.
{"formula": "CuMg6CoO8", "space_group": "P4/mmm", "property": "relaxed structure and formation energy", "method": {"name": "r²SCAN+U (U = 2.3 eV on Co)", "program": "dft", "known_error": "On oxides and halides with a U in our tests, it missed measured formation enthalpies by 0.03 eV per atom and volumes by 1% on average. Its competing phases and elements may have used one too. Put on one zero, their energies agreed within 0.13 meV per atom in nine of ten, but about one magnetic run in fifty ended in another state."}, "notes": ["The hull is built from a list of measured and predicted phases of these elements, in the same method. Most of those were relaxed by a learned potential and then loosely by DFT, which in a few left the potential's cell as it was.", "The energies of the metals with a U, and of O₂, F₂ and Cl₂, each have a shift that is fitted to measured formation enthalpies.", "The states at the Fermi level are averaged over about 0.1 eV.", "A label such as Mg1 counts that element's sites, in the structure's order.", "The formation energy is relative to fcc Cu, hcp Mg, Co's fitted energy and O₂'s fitted energy.", "r²SCAN binds monovalent Cu in oxides too weakly against divalent Cu and the metal, by about 0.1 eV for each Cu atom in our test against measurement. So it makes Cu₂O unstable against CuO and Cu, though the real one is stable.", "r²SCAN+U can choose the wrong magnetic order, or give one to a crystal that really has none."], "caution": "Some of these results are doubtful; see the notes after them.", "values": {"formation_energy_eV_per_atom": -2.527, "energy_above_hull_meV_per_atom": 21, "band_gap_eV": 0.0, "states_at_fermi_level_per_eV_per_atom": 0.06, "unenhanced_sommerfeld_coefficient_mJ_per_K2_per_mol_of_atoms": 0.14, "density_g_per_cm3": 4.4, "volume_Å3_per_atom": 9.34, "magnetic_order": "ferrimagnetic", "kind_of_order_is_decided_in_this_method": true, "net_moment_μB_per_formula_unit": 2.0, "dimensions_of_bonding": 3, "is_polar": false, "nearest_neighbours_Å": {"Mg–O": 2.08, "Cu–O": 2.09, "Co–O": 2.1}, "neighbours": {"Cu": "6 O (2 at 2.09 and 4 at 2.11 Å) [CuO₆ octahedron]", "Mg1, Mg2 and Mg3": "6 O at 2.08 to 2.11 Å [MgO₆ octahedron]", "Co": "6 O (2 at 2.10 and 4 at 2.11 Å) [CoO₆ octahedron]", "O1": "4 Mg at 2.11 Å and 2 Co at 2.11 Å", "O2": "4 Mg (2 at 2.08 and 2 at 2.11 Å) and 2 Cu at 2.11 Å", "O3": "1 Cu at 2.09 Å, 1 Co at 2.10 Å and 4 Mg at 2.11 Å", "O4": "6 Mg (2 at 2.10 and 4 at 2.11 Å)"}, "shortest_distances_of_other_pairs_Å": {"Cu–Mg": 2.96, "Mg–Mg": 2.96, "Mg–Co": 2.98}, "lowest_mixture_of_other_formulas": [{"formula": "MgO", "space_group": "Fm-3m", "share_of_atoms": 0.75, "formation_energy_eV_per_atom": -3.047, "structure_is_from": "the Materials Project"}, {"formula": "CuCoO2", "space_group": "R-3m", "share_of_atoms": 0.25, "formation_energy_eV_per_atom": -1.051, "structure_is_from": "the Materials Project"}], "energy_above_that_mixture_meV_per_atom": 21}, "structure": {"cell": {"a": 4.221, "c": 8.386}, "sites": [["Cu", "1a", 0, 0, 0], ["Mg", "1c", 0.5, 0.5, 0], ["Mg", "1d", 0.5, 0.5, 0.5], ["Mg", "4i", 0, 0.5, 0.2481], ["Co", "1b", 0, 0, 0.5], ["O", "2e", 0, 0.5, 0.5], ["O", "2f", 0, 0.5, 0], ["O", "2g", 0, 0, 0.2495], ["O", "2h", 0.5, 0.5, 0.2501]], "relaxed_in": "r²SCAN+U (U = 2.3 eV on Co)", "before_relaxation": {"source": "a calculated one from the Materials Project", "space_group": "P4/mmm", "cell": {"a": 4.205, "c": 8.611}, "sites": [["Cu", "1a", 0, 0, 0], ["Mg", "1c", 0.5, 0.5, 0], ["Mg", "1d", 0.5, 0.5, 0.5], ["Mg", "4i", 0, 0.5, 0.252], ["Co", "1b", 0, 0, 0.5], ["O", "2e", 0, 0.5, 0.5], ["O", "2f", 0, 0.5, 0], ["O", "2g", 0, 0, 0.2706], ["O", "2h", 0.5, 0.5, 0.2493]]}}, "notes_on_the_results": {"notes": ["DFT reaches this structure both by itself and after a learned potential has taken the relaxation's first steps. No distortion of lower symmetry was looked for, except any that an order of spins or orbitals brings, so the crystal may be unstable against one.", "Through its 6 O, Cu shares edges with 12 Mg, and corners with 4 Cu (Cu–O–Cu 180°) and 2 Co. Through its 6 O, Mg1 shares edges with 4 Cu and 8 Mg, and corners with 6 Mg (Mg–O–Mg 180°). Through its 6 O, Mg2 shares edges with 8 Mg and 4 Co, and corners with 6 Mg (Mg–O–Mg 180°). Through its 6 O, Mg3 shares edges with 2 Cu, 8 Mg and 2 Co, and corners with 6 Mg (Mg–O–Mg 179 to 180°). Through its 6 O, Co shares edges with 12 Mg, and corners with 2 Cu and 4 Co (Co–O–Co 180°).", "Another structure of this formula, one from the Materials Project in space group P4/mmm too but with its atoms arranged differently, lies 9 meV per atom above the crystal.", "Occupations of the d shells' natural orbitals, out of 1 for each spin, with U = 2.3 eV on Co: Co, majority 1.00 × 3, 0.99, 0.98 and minority 0.99 × 2, 0.14, 0.12, 0.05.", "The electrons with a U may settle in several states, and this is the lowest that a search found in this cell. The orbitals with a U have less symmetry than the starting structure, and the atoms were free to follow.", "Its Fermi level lies about 1.2 eV below a gap of about 0.4 eV, with 1 hole between them for every 16 atoms.", "The crystal comes out as a metal with its U, which suits insulators: a U favours moments, and an order of charges or orbitals that would open a gap can be missed."]}, "run_times": {"relaxation_and_ground_state": ["The learned potential PET-OMat, first guess at the structure, which DFT may not use (16 atoms): 11 s on 4 vCPUs (AMD EPYC).", "r²SCAN+U single point, 4 runs (16 atoms, 64 k-points, spin-polarised): 24 to 32 s each on 4 vCPUs (AMD EPYC), summing to 1.9 min.", "r²SCAN+U single point, 2 runs (32 atoms, 96 k-points, spin-polarised, light settings): 25 to 36 s each on 16 vCPUs (AMD EPYC).", "r²SCAN+U search for the lowest filling of the orbitals, 3 runs (16 atoms, 16 k-points, spin-polarised, light settings): 20 s to 2.0 min each on 4 vCPUs (AMD EPYC), summing to 3.8 min.", "r²SCAN+U single point, 8 runs (16 atoms): from 13 s (48 k-points, spin-polarised, light settings) to 32 s (64 k-points, spin-polarised) on 4 vCPUs (AMD EPYC), summing to 2.7 min.", "r²SCAN+U single point, 10 runs (spin-polarised, light settings): from 12 s (16 atoms, 192 k-points) to 63 s (32 atoms, 120 k-points) on 16 vCPUs (AMD EPYC), summing to 3.9 min.", "r²SCAN+U relaxation, 5 runs (spin-polarised): from 18 s (16 atoms, 100 k-points, 6 steps) to 4.4 min (32 atoms, 720 k-points, 5 steps) on 16 vCPUs (AMD EPYC), summing to 7.6 min.", "r²SCAN+U single point with band energies, 2 runs (16 atoms, 1,440 k-points, spin-polarised): 59 s (bands at 63 k-points) and 65 s (bands at 403 k-points) on 16 vCPUs (AMD EPYC).", "Together these used 4.4 vCPU-hours."]}}